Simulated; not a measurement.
{"formula": "Ba2ScO4", "space_group": "I4/mmm", "property": "plasma frequency and Fermi velocity", "method": {"name": "r²SCAN", "program": "The DFT code and BoltzTraP2 26.3.1", "known_error": "In our tests on 28 metals, its plasma frequencies missed the measured ones by 13% in the median and were mostly too high, most of all in the magnets Fe and FeSn, at 1.7 and 2.6 times the measured."}, "notes": ["BoltzTraP2 interpolated the bands from 3159 irreducible k-points. The sums over the Fermi surface are at 300 K, without spin–orbit coupling. The plasma frequency is Drude's, unscreened. All electrons are taken to have one mean free path λ, which isn't calculated. Correlations that make electrons heavier are left out.", "These are the figures of the magnetic order that is given, and can change much with that order.", "The remaining notes are on the crystal's structure and ground state.", "Without a U, r²SCAN can turn an insulating oxide or halide with moments into a metal.", "r²SCAN can give a metal moments that are too large, or that the real one lacks, and can choose the wrong order."], "values": {"plasma_frequency_eV": 1.41, "rms_fermi_velocity_1e5_m_per_s": 1.46, "resistivity_times_mean_free_path_1e-16_ohm_m2": 38.9, "lowest_plasma_frequency_eV": 1.22, "highest_plasma_frequency_eV": 1.74, "resistivity_times_mean_free_path_along_best_axis_1e-16_ohm_m2": 26.5, "resistivity_times_mean_free_path_along_worst_axis_1e-16_ohm_m2": 50.9, "spin_polarisation_of_current_percent": -100}, "structure": {"cell": {"a": 4.175, "c": 13.335}, "sites": [["Ba", "4e", 0, 0, 0.3579], ["Sc", "2a", 0, 0, 0], ["O", "4c", 0, 0.5, 0], ["O", "4e", 0, 0, 0.1591]], "relaxed_in": "r²SCAN", "starting_structure": "a calculated one from the Open Quantum Materials Database"}, "ground_state": {"method": "r²SCAN", "program": "dft", "energy_above_hull_meV_per_atom": 57, "magnetic_order": "ferromagnetic"}, "notes_on_the_results": {"notes": ["The plasma frequency is 1.22 eV in the ab plane and 1.74 along c, with a root mean square of 1.41.", "The resistivity times λ is 50.9 × 10⁻¹⁶ Ω m² in the ab plane and 26.5 along c, with a harmonic mean of 38.9.", "The mean plasma frequency is 0.00 eV for the majority spin and 1.41 eV for the minority spin, which add in squares. In these sums the two spins have 0.00 and 0.59 states per eV and atom. With one relaxation time, the current's spin polarisation is 100%, in favour of the minority spin."]}, "run_times": {"this_property": ["r²SCAN single point with band energies, 11 runs (7 atoms, 784 k-points, spin-polarised): from 8 s (bands at 87 k-points) to 26 s (bands at 1,053 k-points) on 16 vCPUs (AMD EPYC), summing to 3.2 min.", "BoltzTraP2, band interpolation and Boltzmann transport, 5 runs (7 atoms, 9 bands): from 4 s (87 irreducible k-points) to 1.7 min (3,159 irreducible k-points) on 4 vCPUs (AMD EPYC), summing to 2.2 min.", "Together these used 60 vCPU-minutes."]}}